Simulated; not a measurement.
{"formula": "Ba3Y2NpO9", "space_group": "Immm", "property": "Mössbauer parameters", "of": {"nucleus": "237Np"}, "method": {"name": "r²SCAN", "program": "dft", "known_error": "In our tests its isomer shifts missed 6 measured ones by 6 mm/s on average, of a range of 92."}, "notes": ["The parameters are for atoms at rest. They are calculated with harder PAW data than usual. Velocities are for the γ ray of 59.54 keV. They are calculated without the U, on the structure and in the magnetic order that r²SCAN+U gave. The coupling is eQVzz, for the ground level's tabulated quadrupole moment Q of +3886 mb (Stone, IAEA, INDC(NDS)-0833, 2021).", "The isomer shift is against NpAl₂, from the density at the nucleus by a straight line that is fitted to the measured shifts of 6 sites. So few sites, of which only one is in a metal, make the known error itself unsure. The one of Np(VI) was missed by 16 mm/s when it was left out of the fit. We haven't compared this nucleus's calculated couplings with measured ones.", "Spin–orbit coupling is left out, which can move the gradients at and beside Np. In our tests it moved some heavy elements' by next to nothing, and Bi's in Bi₂Se₃ by over half.", "The gradients are those of the magnetic state, whose order, uneven filling of the orbitals or slight distortion can give a site a gradient or an asymmetry that the structure's symmetry forbids.", "The remaining notes are on the crystal's structure and ground state.", "The ground state's moments on neptunium are the spins alone, without the orbital moments that spin–orbit coupling brings. The real moments on neptunium, and their order, may be quite different, or they may vanish.", "With spin–orbit coupling a gap in r²SCAN+U is usually too narrow, so it needn't be nearer the real one than the gap without.", "r²SCAN+U can choose the wrong magnetic order, or give one to a crystal that really has none."], "caution": "The crystal's structure or ground state is in some doubt; see the notes after the results.", "structure": {"cell": {"a": 6.143, "b": 8.727, "c": 18.459}, "sites": [["Ba", "4g", 0, 0.228, 0], ["Ba", "8l", 0, 0.2628, 0.3432], ["Y", "2b", 0, 0.5, 0.5], ["Y", "2c", 0.5, 0.5, 0], ["Y", "4i", 0, 0, 0.1689], ["Np", "4j", 0.5, 0, 0.3338], ["O", "4h", 0, 0.2472, 0.5], ["O", "8l", 0, 0.2613, 0.1669], ["O", "8m", 0.2491, 0, 0.0872], ["O", "8m", 0.2594, 0, 0.4119], ["O", "8m", 0.2649, 0, 0.2551]], "relaxed_in": "r²SCAN+U (U = 1 eV on Np)", "starting_structure": "a guess, made by putting other elements into another crystal's structure, and relaxing or resizing it with learned potentials"}, "values": {"sites": {"Np": {"isomer_shift_mm_per_s": -64, "quadrupole_coupling_mm_per_s": null}}}, "ground_state": {"method": "r²SCAN+U", "program": "dft", "energy_above_hull_meV_per_atom": 5, "magnetic_order": "antiferromagnetic"}, "notes_on_the_results": {"notes": ["At Np the calculation gives a quadrupole coupling eQVzz of +6.50 mm/s, from Vzz = +3.32 along c and η = 0.36, with Vzz in 10²¹ V/m².", "No quadrupole coupling is given as a value, since the f shell may be partly filled, and this calculation can't be relied on for which of its orbitals are filled.", "No hyperfine field is given, since at Np it usually comes mostly from the 5f electrons' orbital moment, which needs spin–orbit coupling.", "The remaining notes are on the crystal's structure and ground state.", "The electrons with a U may settle in several states, and this is the lowest that a search found in this cell.", "The ground state's band edges weren't searched for again with spin–orbit coupling, so its gap with that may be too wide."]}, "run_times": {"this_property": ["r²SCAN single point, 2 runs (60 atoms, spin-polarised): 1.7 min (15 k-points) and 3.4 min (36 k-points) on 16 vCPUs (Intel Xeon).", "r²SCAN single point with electric field gradients (60 atoms, 36 k-points, spin-polarised, 800 eV cutoff): 31 min on 16 vCPUs (Intel Xeon).", "Together these used 9.8 vCPU-hours."]}}